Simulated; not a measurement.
{"subject": "A step of wet etching: the In–As bond of In(OH)₂(H₂O)–AsH₂, attacked in water by H₂O₂, as an oxidant, with 6 further water molecules", "context": "The cluster is a free molecule that stands for one site of InAs, with no lattice to hold it. A metal starts with at most four neighbours here, fewer than it has in many solids, and so may react far more easily than its film. Its levels include its uptake of water, which is taken to be fast, so they aren't like for like with a nonmetal's. It can take up only the case's own few waters, which it shares with any second metal, so it may still have too few. The etchant is met in peroxide baths. Clusters and etchants are crossed systematically, so this needn't be a workable etch, and one step's rate isn't a film's etch rate.", "cluster_smiles": "[OH][In:1]([OH])(<-[OH2])[AsH2:2]", "etchant_smiles": "[OH:3][OH:4]", "numbered_atoms": "1 is the centre, 2 leaves it, and 3 or an atom like it attacks, and parts from 4. Protons on N, O, S and halogens are free to move, so the names are of the starting forms.", "total_charge": 0, "method": {"search": "A learned potential (OrbMol-v2), with a correction for the solvent that we fitted to DFT, searched at random for the complexes, intermediates and saddles, with protons passing directly or by way of the other molecules. It kept only paths on which the named etchant breaks the named bond, though a water may bind the centre too, and which leave the cluster's other bonds whole. So an attack by another of the molecules, on another bond or on a capping group may be faster. Most of that search ran on a quicker network that we taught to copy the potential, which then refined the lowest. A second search tried more of the waters on each metal, and other ways of sharing them and their protons, at the minima and saddles of the likelier paths, and a third did so again at those that then seemed to decide the barrier. DFT converged those that seemed clearly lower, and ωB97M-V chose among them. B3LYP-D4 binds each of a metal's ligands about 10 kJ/mol more weakly than ωB97M-V. That, and its liking for H₃O⁺, were then allowed for in choosing those forms, the paths and the side wells. A further search sought only a 1,2-shift, in which the oxidant's O binds one end of the bond, and the other end moves on to it as the oxidant splits. All structures are closed shells, so no path by way of radicals, or of the solid's own electrons and holes, was searched.", "structures_and_vibrations": "B3LYP-D4 in PySCF, in a C-PCM continuum of water with SMD's radii (but at least 2 Å for metals), then converged the lowest candidates, followed each saddle downhill to both its ends by relaxations in short steps, and gave the vibrations, by differences of its forces. Its basis is def2-SVP on H to F, and def2-TZVP on heavier atoms without the main groups' f functions, with diffuse functions on N, chalcogens and halogens. Every structure, vibration and energy here is from DFT or beyond. ", "energies": "Final energies are single points by PySCF, in the def2-TZVPD basis with density fitting, in SMD's continuum of water at 25 °C, with SMD18's radii for Br and I and at least 2 Å for each metal. Elements past Kr have def2's scalar-relativistic core potentials, and there is no other relativity, no spin–orbit coupling and no counterpoise correction. The second continuum is C-PCM, with 1.2 times the van der Waals radii (1.32 Å for H, and at least 2.4 Å for metals) and no surface tensions. The values in a vacuum are on the same structures. There most ions with two or more negative charges don't bind their last electrons, which only the basis holds in. CCSD(T) is a composite estimate of its basis limit in a vacuum, with ωB97M-V's solvation energy added: Hartree–Fock in quadruple zeta, MP2's correlation extrapolated from triple and quadruple zeta (both by PySCF), and Psi4's DLPNO-CCSD(T) less its local MP2 in triple zeta, with its normal cut-offs, but for a tight one on pairs and looser ones on triples. The bases are jun-cc-pV(n+d)Z for H, B to F and Al to Cl, cc-pwCVnZ for the d block, and aug-cc-pwCVnZ less its highest diffuse shell for the heavier p block, with core potentials from Cu on. The d block's outer cores and the heavier p block's d shells are correlated, and other cores are frozen. On 14 small reactions of ours, the local approximation was 0.014 eV (0.6% of their mean size) from canonical CCSD(T) on average, and at most 0.04 eV (3%), and bound every complex a little too weakly.", "charges_and_bond_orders": "Charges, Wiberg's bond orders (both in intrinsic atomic orbitals) and frontier levels are ωB97M-V's in SMD. Atoms are numbered by their lines in that point's own structure, and angles are in degrees.", "free_energies": "A free energy adds to each method's energy the zero-point and thermal terms of a rigid rotor and harmonic oscillator, with Grimme's free-rotor entropy for soft modes, at 1 mol/L. Each state is the lowest arrangement that was found for it, with no symmetry number or entropy of conformers, so values are for one bond. Changes of conformer and of hydrogen bonds, the moves of protons away from an intermediate's centre or within the reactants' and products' complexes, and a metal's uptake of water are all taken to be fast.", "barriers_and_rates": "The barrier is the largest rise in free energy along the path, from the separate reactants, their complex, or any intermediate that is reached before that rise's top. B3LYP-D4, with estimated thermal terms, judges which minima off the path are so reached. But where such a minimum seemed deep enough to raise the barrier, and its way in lay within about 30 kJ/mol of that top, ωB97M-V at 25 °C settles it for all methods. Every method's barrier is along the path that is lowest by ωB97M-V, which needn't be its own lowest. Rates are Eyring's, with no tunnelling or recrossing. The continuum is that of pure water at 25 °C at every temperature, which is a rough stand-in for a hot or concentrated bath, and its own entropy is counted in the energy. Bringing molecules together costs a gas's entropy here, so a barrier from the separate reactants probably grows too fast with temperature, by roughly 15 kJ/mol in 100 K, and these rates give no reliable activation energy."}, "known_errors": "These calculations missed their check against measurements, in every method. On 31 measured rates of molecules in water, ωB97M-V's barriers are 13 kJ/mol (17%) off on average, which is over a hundredfold in rate. It orders 49 of 53 clearly different pairs of molecules' rates rightly, but its differences are about as far off as the measured ones are large. Against 19 etch rates of Si, Ge and their compounds, each taken as one site's barrier, it's 27 kJ/mol (30%) off, and orders only 16 of 21 clear pairs rightly, so it doesn't predict selectivities. Its 22 activation energies are 30 kJ/mol (51%) too low on average. No molecule tested an oxidation, fluoride's attack on Si, or any bond of Si or Ge but Si–O, and nothing tested HfO₂, ZrO₂, a low-k film or any III–V compound but AlN. For metals, ωB97M-V's barriers are 15 kJ/mol (29%) too low on average for eight exchanges on dissolved Al and Ga. Against nine etch rates of metals' oxides they are 44 (54%) too low, and order only 8 of 14 clear pairs rightly. In our oxidations by peroxides, ωB97M-V is on average 14 kJ/mol (about 12% of the barrier) above CCSD(T) at 100 highest saddles whose O–O is over 1.7 Å, by up to 49, but on average level with it at 292 shorter ones. So a barrier with a long O–O is probably too high, and its choice between two mechanisms with unlike O–O lengths is unreliable. The products' complex is the lowest oxidised form that was found, which may lie further steps beyond the last saddle. In our own tests, three new searches in place of the one, with an earlier and less thorough way of following them up, moved 102 barriers by 4 kJ/mol (6%) on average, 13 of them by over 10, and by at most 26. Converging and vibrating the structures again in a triple-zeta basis on every atom moved 21 smaller cases' barriers by 1.2 kJ/mol (1.4%) on average, and by at most 4. The forces leave out the grid's response. Adding it, on a finer grid, moved 34 structures' free energies by 0.3 kJ/mol on average (0.4% of a typical barrier), and by at most 3.", "separate_reactants": {"about": "The zero of every level is the cluster alone at 1 mol/L, and the etchant together with its waters at 1 mol/L, each in the continuum. Its metal has taken up no more water there, so the other levels include any that it then binds.", "cluster": {"centre": "In2", "centre's_charge": 1.33, "centre's_neighbours": [{"atoms": "In2–As5", "group": "AsH₂, which leaves", "length_ang": 2.59, "bond_order": 0.94, "charge": -0.16}, {"atoms": "In2–O1", "group": "OH", "length_ang": 2.078, "bond_order": 0.55, "charge": -1.02, "hydrogen_bonds_accepted": 0, "angle_from_the_leaving_atom": 128}, {"atoms": "In2–O3", "group": "OH₂", "length_ang": 2.346, "bond_order": 0.23, "charge": -0.73, "hydrogen_bonds_accepted": 0, "angle_from_the_leaving_atom": 106}, {"atoms": "In2–O4", "group": "OH", "length_ang": 2.08, "bond_order": 0.55, "charge": -1.02, "hydrogen_bonds_accepted": 0, "angle_from_the_leaving_atom": 128}], "highest_filled_eV": -8.872, "lowest_empty_eV": 0.272}, "etchant_with_its_waters": {"molecules": "H₂O₂ + 6 H₂O", "highest_filled_eV": -10.468}}, "mechanism": "oxidation in several steps", "lowest_path_found": [{"point": "the reactants' complex", "molecules": "AsInH₈O₄ + H₂O₂ + 5 H₂O", "free_energy_at_25_C_kJ_per_mol": {"ωB97M-V": -25.7, "PBE0-D3(BJ)": -28.9, "r²SCAN-D4": -39.2, "LC-ωPBE-D3(BJ)": -27.0, "ωB97M-V in C-PCM": -38.2}, "energy_without_thermal_terms_by_ωB97M-V_kJ_per_mol": -95.3, "centre": "In2", "centre's_charge": 1.28, "centre's_neighbours": [{"atoms": "In2–As5", "group": "AsH₂, which leaves", "length_ang": 2.592, "bond_order": 0.95, "charge": -0.17}, {"atoms": "In2–O1", "group": "OH", "length_ang": 2.134, "bond_order": 0.44, "charge": -0.87, "hydrogen_bonds_accepted": 2, "angle_from_the_leaving_atom": 124}, {"atoms": "In2–O3", "group": "OH", "length_ang": 2.134, "bond_order": 0.44, "charge": -0.88, "hydrogen_bonds_accepted": 2, "angle_from_the_leaving_atom": 134}, {"atoms": "In2–O4", "group": "OH₂", "length_ang": 2.338, "bond_order": 0.26, "charge": -0.77, "hydrogen_bonds_accepted": 0, "angle_from_the_leaving_atom": 94}, {"atoms": "In2–O11", "group": "OH₂", "length_ang": 2.391, "bond_order": 0.24, "charge": -0.76, "hydrogen_bonds_accepted": 0, "angle_from_the_leaving_atom": 99}]}, {"point": "saddle 1", "what": "Between the two ends of its descents, In2–O7 forms, H14 moves from O9 to O1 and H24 moves from O7 to O9.", "unstable_mode_per_cm": "428i", "that_mode_mostly_changes": ["O9–H14", "O1–H14"], "free_energy_at_25_C_kJ_per_mol": {"ωB97M-V": 14.7, "PBE0-D3(BJ)": 12.7, "r²SCAN-D4": -7.6, "LC-ωPBE-D3(BJ)": 13.8, "ωB97M-V in C-PCM": -5.3}, "energy_without_thermal_terms_by_ωB97M-V_kJ_per_mol": -40.6, "centre": "In2", "centre's_charge": 1.27, "centre's_neighbours": [{"atoms": "In2–As5", "group": "AsH₂, which leaves", "length_ang": 2.614, "bond_order": 0.9, "charge": -0.21}, {"atoms": "In2–O1", "group": "OH₂", "length_ang": 2.279, "bond_order": 0.3, "charge": -0.78, "hydrogen_bonds_accepted": 1, "angle_from_the_leaving_atom": 102}, {"atoms": "In2–O3", "group": "OH₂", "length_ang": 2.326, "bond_order": 0.27, "charge": -0.74, "hydrogen_bonds_accepted": 0, "angle_from_the_leaving_atom": 97}, {"atoms": "In2–O4", "group": "OH", "length_ang": 2.155, "bond_order": 0.42, "charge": -0.9, "hydrogen_bonds_accepted": 2, "angle_from_the_leaving_atom": 116}, {"atoms": "In2–O7", "group": "OH(O)", "length_ang": 2.521, "bond_order": 0.19, "charge": -0.41, "hydrogen_bonds_accepted": 1, "angle_from_the_leaving_atom": 169}, {"atoms": "In2–O8", "group": "OH₂", "length_ang": 2.328, "bond_order": 0.27, "charge": -0.75, "hydrogen_bonds_accepted": 0, "angle_from_the_leaving_atom": 98}], "other_changing_bonds": [{"atoms": "O1–H14", "length_ang": 1.136, "bond_order": 0.5}, {"atoms": "O7–H24", "length_ang": 1.047, "bond_order": 0.61}, {"atoms": "O9–H14", "length_ang": 1.299, "bond_order": 0.35}, {"atoms": "O9–H24", "length_ang": 1.473, "bond_order": 0.23}]}, {"point": "intermediate 1", "what": "an intermediate with the bond whole, and a new group other than water on the metal", "molecules": "AsInH₈O₅ + 6 H₂O", "free_energy_at_25_C_kJ_per_mol": {"ωB97M-V": -16.3, "PBE0-D3(BJ)": -16.3, "r²SCAN-D4": -28.1, "LC-ωPBE-D3(BJ)": -12.1, "ωB97M-V in C-PCM": -28.0}, "energy_without_thermal_terms_by_ωB97M-V_kJ_per_mol": -88.6, "centre": "In2", "centre's_charge": 1.25, "centre's_neighbours": [{"atoms": "In2–As5", "group": "AsH₂, which leaves", "length_ang": 2.592, "bond_order": 0.95, "charge": -0.16}, {"atoms": "In2–O1", "group": "OH₂", "length_ang": 2.322, "bond_order": 0.27, "charge": -0.76, "hydrogen_bonds_accepted": 0, "angle_from_the_leaving_atom": 102}, {"atoms": "In2–O3", "group": "OH", "length_ang": 2.102, "bond_order": 0.51, "charge": -0.93, "hydrogen_bonds_accepted": 1, "angle_from_the_leaving_atom": 133}, {"atoms": "In2–O7", "group": "O(O)", "length_ang": 2.178, "bond_order": 0.39, "charge": -0.53, "hydrogen_bonds_accepted": 2, "angle_from_the_leaving_atom": 117}, {"atoms": "In2–O12", "group": "OH₂", "length_ang": 2.455, "bond_order": 0.21, "charge": -0.75, "hydrogen_bonds_accepted": 0, "angle_from_the_leaving_atom": 101}]}, {"point": "saddle 2", "what": "Between the two ends of its descents, As5–O6 forms, In2–As5 breaks, O6–O7 breaks and H16 moves from O4 to O7.", "unstable_mode_per_cm": "555i", "that_mode_mostly_changes": ["O6–O7", "As5–O6"], "free_energy_at_25_C_kJ_per_mol": {"ωB97M-V": 96.7, "PBE0-D3(BJ)": 86.0, "r²SCAN-D4": 33.3, "LC-ωPBE-D3(BJ)": 126.9, "ωB97M-V in C-PCM": 77.2}, "energy_without_thermal_terms_by_ωB97M-V_kJ_per_mol": 28.0, "centre": "In2", "centre's_charge": 1.37, "centre's_neighbours": [{"atoms": "In2–As5", "group": "AsH₂, which leaves", "length_ang": 2.791, "bond_order": 0.56, "charge": -0.12}, {"atoms": "In2–O1", "group": "OH₂", "length_ang": 2.322, "bond_order": 0.27, "charge": -0.76, "hydrogen_bonds_accepted": 0, "angle_from_the_leaving_atom": 105}, {"atoms": "In2–O3", "group": "OH", "length_ang": 2.094, "bond_order": 0.51, "charge": -0.92, "hydrogen_bonds_accepted": 1, "angle_from_the_leaving_atom": 118}, {"atoms": "In2–O4", "group": "OH₂", "length_ang": 2.306, "bond_order": 0.27, "charge": -0.76, "hydrogen_bonds_accepted": 0, "angle_from_the_leaving_atom": 140}, {"atoms": "In2–O6", "group": "O(O)", "length_ang": 2.133, "bond_order": 0.42, "charge": -0.59, "hydrogen_bonds_accepted": 1, "angle_from_the_leaving_atom": 60}, {"atoms": "In2–O10", "group": "OH₂", "length_ang": 2.316, "bond_order": 0.26, "charge": -0.76, "hydrogen_bonds_accepted": 0, "angle_from_the_leaving_atom": 94}], "other_changing_bonds": [{"atoms": "As5–O6", "length_ang": 2.533, "bond_order": 0.32}, {"atoms": "O6–O7", "length_ang": 1.807, "bond_order": 0.63}]}, {"point": "the products' complex", "molecules": "AsInH₈O₅ + 6 H₂O", "free_energy_at_25_C_kJ_per_mol": {"ωB97M-V": -288.2, "PBE0-D3(BJ)": -270.5, "r²SCAN-D4": -289.8, "LC-ωPBE-D3(BJ)": -291.4, "ωB97M-V in C-PCM": -291.4}, "energy_without_thermal_terms_by_ωB97M-V_kJ_per_mol": -351.4, "centre": "In2", "centre's_charge": 1.52, "centre's_neighbours": [{"atoms": "In2–As5", "group": "AsH₂(O), which leaves", "length_ang": 3.419, "bond_order": 0.06, "charge": 0.58}, {"atoms": "In2–O1", "group": "OH₂", "length_ang": 2.271, "bond_order": 0.29, "charge": -0.76, "hydrogen_bonds_accepted": 0}, {"atoms": "In2–O3", "group": "OH", "length_ang": 2.082, "bond_order": 0.53, "charge": -0.94, "hydrogen_bonds_accepted": 1}, {"atoms": "In2–O4", "group": "OH", "length_ang": 2.087, "bond_order": 0.52, "charge": -0.94, "hydrogen_bonds_accepted": 1}, {"atoms": "In2–O6", "group": "O(As)", "length_ang": 2.069, "bond_order": 0.53, "charge": -0.96, "hydrogen_bonds_accepted": 1}, {"atoms": "In2–O10", "group": "OH₂", "length_ang": 2.302, "bond_order": 0.27, "charge": -0.75, "hydrogen_bonds_accepted": 0}]}], "barrier": {"at_25_C_kJ_per_mol": {"ωB97M-V": 122.4, "PBE0-D3(BJ)": 115.0, "r²SCAN-D4": 72.5, "LC-ωPBE-D3(BJ)": 153.9, "ωB97M-V in C-PCM": 115.4}, "range_over_the_methods_kJ_per_mol": 81.4, "that_range_as_percent_of_ωB97M-V's_barrier": 67, "by_ωB97M-V_it_runs": "from the reactants' complex to saddle 2", "its_parts_by_ωB97M-V_kJ_per_mol": {"energy_in_a_vacuum": 123.5, "the_continuum": -0.2, "zero_point_energy": -4.2, "thermal_enthalpy": -1.2, "minus_T_times_entropy": 4.5}, "the_same_rise_by_the_structures'_B3LYP-D4_kJ_per_mol": 104.8}, "rates": [{"celsius": 25, "barrier_by_ωB97M-V_kJ_per_mol": 122.4, "log10_of_the_rate_per_second_with_1_mol_per_L_of_etchant": {"ωB97M-V": -8.7, "PBE0-D3(BJ)": -7.3, "r²SCAN-D4": 0.1, "LC-ωPBE-D3(BJ)": -14.2, "ωB97M-V in C-PCM": -7.4}}, {"celsius": 80, "barrier_by_ωB97M-V_kJ_per_mol": 122.7, "log10_of_the_rate_per_second_with_1_mol_per_L_of_etchant": {"ωB97M-V": -5.3, "PBE0-D3(BJ)": -4.2, "r²SCAN-D4": 2.1, "LC-ωPBE-D3(BJ)": -9.9, "ωB97M-V in C-PCM": -4.2}}], "another_path": {"mechanism": "oxidation in several steps", "points": ["the reactants' complex", {"point": "saddle 3", "what": "Between the two ends of its descents, As5–O6 forms, O6–O7 breaks, H22 moves from O6 to O9 and H25 moves from O9 to O7.", "unstable_mode_per_cm": "534i", "that_mode_mostly_changes": ["O6–O7", "As5–O6"], "free_energy_at_25_C_kJ_per_mol": {"ωB97M-V": 100.3, "PBE0-D3(BJ)": 67.3, "r²SCAN-D4": 34.7, "LC-ωPBE-D3(BJ)": 114.5, "ωB97M-V in C-PCM": 96.3}, "energy_without_thermal_terms_by_ωB97M-V_kJ_per_mol": 43.8, "centre": "In2", "centre's_charge": 1.33, "centre's_neighbours": [{"atoms": "In2–As5", "group": "AsH₂(O), which leaves", "length_ang": 2.594, "bond_order": 0.88, "charge": 0.08}, {"atoms": "In2–O1", "group": "OH", "length_ang": 2.079, "bond_order": 0.54, "charge": -0.93, "hydrogen_bonds_accepted": 1, "angle_from_the_leaving_atom": 134}, {"atoms": "In2–O3", "group": "OH", "length_ang": 2.105, "bond_order": 0.48, "charge": -0.9, "hydrogen_bonds_accepted": 2, "angle_from_the_leaving_atom": 114}, {"atoms": "In2–O4", "group": "OH₂", "length_ang": 2.228, "bond_order": 0.32, "charge": -0.76, "hydrogen_bonds_accepted": 0, "angle_from_the_leaving_atom": 103}], "other_changing_bonds": [{"atoms": "As5–O6", "length_ang": 2.339, "bond_order": 0.33}, {"atoms": "O6–O7", "length_ang": 1.762, "bond_order": 0.69}]}, {"point": "intermediate 2", "what": "an intermediate with the bond whole, and no new group other than water on the metal, after the oxidant has split", "molecules": "AsInH₈O₅ + 6 H₂O", "free_energy_at_25_C_kJ_per_mol": {"ωB97M-V": -256.4, "PBE0-D3(BJ)": -260.5, "r²SCAN-D4": -269.5, "LC-ωPBE-D3(BJ)": -275.8, "ωB97M-V in C-PCM": -243.9}, "energy_without_thermal_terms_by_ωB97M-V_kJ_per_mol": -325.3, "centre": "In2", "centre's_charge": 1.38, "centre's_neighbours": [{"atoms": "In2–As5", "group": "AsH₂(O), which leaves", "length_ang": 2.638, "bond_order": 0.67, "charge": 0.81}, {"atoms": "In2–O1", "group": "OH", "length_ang": 2.072, "bond_order": 0.56, "charge": -0.93, "hydrogen_bonds_accepted": 1, "angle_from_the_leaving_atom": 130}, {"atoms": "In2–O3", "group": "OH", "length_ang": 2.08, "bond_order": 0.53, "charge": -0.95, "hydrogen_bonds_accepted": 1, "angle_from_the_leaving_atom": 113}, {"atoms": "In2–O4", "group": "OH₂", "length_ang": 2.358, "bond_order": 0.24, "charge": -0.75, "hydrogen_bonds_accepted": 0, "angle_from_the_leaving_atom": 92}, {"atoms": "In2–O10", "group": "OH₂", "length_ang": 2.286, "bond_order": 0.29, "charge": -0.77, "hydrogen_bonds_accepted": 0, "angle_from_the_leaving_atom": 89}]}, {"point": "saddle 4", "what": "Between the two ends of its descents, H21 moves from O7 to O6 and H28 moves from O11 to O7.", "unstable_mode_per_cm": "805i", "that_mode_mostly_changes": ["O7–H21", "O6–H21"], "free_energy_at_25_C_kJ_per_mol": {"ωB97M-V": -261.3, "PBE0-D3(BJ)": -260.9, "r²SCAN-D4": -280.9, "LC-ωPBE-D3(BJ)": -280.0, "ωB97M-V in C-PCM": -250.3}, "energy_without_thermal_terms_by_ωB97M-V_kJ_per_mol": -320.6, "note": "By ωB97M-V, with the thermal terms, it lies under a neighbouring minimum, and so is no barrier from that side.", "centre": "In2", "centre's_charge": 1.41, "centre's_neighbours": [{"atoms": "In2–As5", "group": "AsH₂(O), which leaves", "length_ang": 2.76, "bond_order": 0.52, "charge": 0.74}, {"atoms": "In2–O1", "group": "OH", "length_ang": 2.165, "bond_order": 0.42, "charge": -0.91, "hydrogen_bonds_accepted": 2, "angle_from_the_leaving_atom": 86}, {"atoms": "In2–O3", "group": "OH₂", "length_ang": 2.289, "bond_order": 0.27, "charge": -0.76, "hydrogen_bonds_accepted": 0, "angle_from_the_leaving_atom": 87}, {"atoms": "In2–O4", "group": "OH", "length_ang": 2.089, "bond_order": 0.55, "charge": -1.01, "hydrogen_bonds_accepted": 0, "angle_from_the_leaving_atom": 176}, {"atoms": "In2–O9", "group": "OH₂", "length_ang": 2.307, "bond_order": 0.27, "charge": -0.76, "hydrogen_bonds_accepted": 0, "angle_from_the_leaving_atom": 85}, {"atoms": "In2–O11", "group": "OH₂", "length_ang": 2.268, "bond_order": 0.3, "charge": -0.76, "hydrogen_bonds_accepted": 0, "angle_from_the_leaving_atom": 90}], "other_changing_bonds": [{"atoms": "O6–H21", "length_ang": 1.175, "bond_order": 0.46}, {"atoms": "O7–H21", "length_ang": 1.25, "bond_order": 0.4}, {"atoms": "O7–H28", "length_ang": 1.523, "bond_order": 0.2}, {"atoms": "O11–H28", "length_ang": 1.031, "bond_order": 0.64}]}, {"point": "intermediate 3", "what": "an intermediate with the bond whole, and no new group other than water on the metal, after the oxidant has split", "molecules": "AsInH₁₀O₆ + 5 H₂O", "free_energy_at_25_C_kJ_per_mol": {"ωB97M-V": -278.9, "PBE0-D3(BJ)": -269.0, "r²SCAN-D4": -288.8, "LC-ωPBE-D3(BJ)": -289.3, "ωB97M-V in C-PCM": -272.9}, "energy_without_thermal_terms_by_ωB97M-V_kJ_per_mol": -349.3, "centre": "In2", "centre's_charge": 1.44, "centre's_neighbours": [{"atoms": "In2–As5", "group": "AsH₂(O), which leaves", "length_ang": 2.867, "bond_order": 0.42, "charge": 0.72}, {"atoms": "In2–O1", "group": "OH", "length_ang": 2.135, "bond_order": 0.47, "charge": -0.95, "hydrogen_bonds_accepted": 1, "angle_from_the_leaving_atom": 95}, {"atoms": "In2–O3", "group": "OH₂", "length_ang": 2.309, "bond_order": 0.26, "charge": -0.76, "hydrogen_bonds_accepted": 0, "angle_from_the_leaving_atom": 173}, {"atoms": "In2–O4", "group": "OH", "length_ang": 2.146, "bond_order": 0.42, "charge": -0.89, "hydrogen_bonds_accepted": 2, "angle_from_the_leaving_atom": 87}, {"atoms": "In2–O9", "group": "OH₂", "length_ang": 2.307, "bond_order": 0.26, "charge": -0.74, "hydrogen_bonds_accepted": 0, "angle_from_the_leaving_atom": 91}, {"atoms": "In2–O11", "group": "OH", "length_ang": 2.112, "bond_order": 0.48, "charge": -0.94, "hydrogen_bonds_accepted": 1, "angle_from_the_leaving_atom": 92}]}, {"point": "saddle 5", "what": "Between the two ends of its descents, In2–As5 breaks.", "unstable_mode_per_cm": "36i", "that_mode_mostly_changes": ["In2–As5"], "free_energy_at_25_C_kJ_per_mol": {"ωB97M-V": -273.9, "PBE0-D3(BJ)": -259.8, "r²SCAN-D4": -279.1, "LC-ωPBE-D3(BJ)": -281.2, "ωB97M-V in C-PCM": -273.8}, "energy_without_thermal_terms_by_ωB97M-V_kJ_per_mol": -340.2, "centre": "In2", "centre's_charge": 1.49, "centre's_neighbours": [{"atoms": "In2–As5", "group": "AsH₂(O), which leaves", "length_ang": 3.193, "bond_order": 0.25, "charge": 0.65}, {"atoms": "In2–O1", "group": "OH", "length_ang": 2.106, "bond_order": 0.49, "charge": -0.95, "hydrogen_bonds_accepted": 1, "angle_from_the_leaving_atom": 174}, {"atoms": "In2–O3", "group": "OH", "length_ang": 2.102, "bond_order": 0.47, "charge": -0.88, "hydrogen_bonds_accepted": 2, "angle_from_the_leaving_atom": 79}, {"atoms": "In2–O4", "group": "OH", "length_ang": 2.097, "bond_order": 0.52, "charge": -0.94, "hydrogen_bonds_accepted": 1, "angle_from_the_leaving_atom": 74}, {"atoms": "In2–O10", "group": "OH₂", "length_ang": 2.299, "bond_order": 0.28, "charge": -0.74, "hydrogen_bonds_accepted": 0, "angle_from_the_leaving_atom": 93}, {"atoms": "In2–O13", "group": "OH₂", "length_ang": 2.272, "bond_order": 0.28, "charge": -0.74, "hydrogen_bonds_accepted": 0, "angle_from_the_leaving_atom": 81}]}, "the products' complex"], "barrier_at_25_C_kJ_per_mol": {"ωB97M-V": 126.0, "PBE0-D3(BJ)": 96.3, "r²SCAN-D4": 73.8, "LC-ωPBE-D3(BJ)": 141.5, "ωB97M-V in C-PCM": 134.5}}, "other_minima": [{"point": "intermediate 4", "what": "an intermediate with the bond whole, and a new group other than water on the metal", "molecules": "AsInH₈O₅ + 6 H₂O", "free_energy_at_25_C_kJ_per_mol": {"ωB97M-V": -9.6, "PBE0-D3(BJ)": -14.8, "r²SCAN-D4": -20.7, "LC-ωPBE-D3(BJ)": -11.5, "ωB97M-V in C-PCM": -22.8}, "energy_without_thermal_terms_by_ωB97M-V_kJ_per_mol": -72.5, "centre": "In2", "centre's_charge": 1.28, "centre's_neighbours": [{"atoms": "In2–As5", "group": "AsH₂, which leaves", "length_ang": 2.591, "bond_order": 0.95, "charge": -0.16}, {"atoms": "In2–O1", "group": "OH", "length_ang": 2.112, "bond_order": 0.47, "charge": -0.89, "hydrogen_bonds_accepted": 2, "angle_from_the_leaving_atom": 123}, {"atoms": "In2–O3", "group": "OH", "length_ang": 2.128, "bond_order": 0.44, "charge": -0.88, "hydrogen_bonds_accepted": 2, "angle_from_the_leaving_atom": 124}, {"atoms": "In2–O4", "group": "OH₂", "length_ang": 2.301, "bond_order": 0.29, "charge": -0.76, "hydrogen_bonds_accepted": 0, "angle_from_the_leaving_atom": 108}, {"atoms": "In2–O7", "group": "OH(O)", "length_ang": 2.616, "bond_order": 0.15, "charge": -0.39, "hydrogen_bonds_accepted": 1, "angle_from_the_leaving_atom": 94}], "imaginary_modes_counted_as_real_per_cm": ["13i"]}], "net_reaction": {"about": "That bond's reaction with the neutral reagent, between separate molecules in the continuum with no explicit water, each at 1 mol/L but for water, which is pure. The form of [OH][In]([OH])(<-[OH2])[O][AsH2] that is used has OH(As)(In) and OH(In) in place of the named form's O(As)(In) and OH₂(In), since none was found that is clearly lower by ωB97M-V. The path's own products may differ from these, as by taking up water. Against eight measured equilibria, ωB97M-V's net reactions are 28 kJ/mol (109%) too favourable for the four in which HF replaces a borate's OH, and 6 (47%) off on average for the rest.", "smiles": "OO + [OH][In]([OH])(<-[OH2])[AsH2] >> O + [OH][In]([OH])(<-[OH2])[O][AsH2]", "free_energy_at_25_C_kJ_per_mol": {"ωB97M-V": -264.9, "PBE0-D3(BJ)": -246.2, "r²SCAN-D4": -252.5, "LC-ωPBE-D3(BJ)": -268.7, "CCSD(T)": -273.3, "ωB97M-V in C-PCM": -247.3}, "energy_without_thermal_terms_by_ωB97M-V_kJ_per_mol": -275.0}, "other_saddles_or_held_points": {"about": "These are the structures' own B3LYP-D4 energies, with no thermal terms, above the reactants' complex. None is on the paths above.", "list": [{"between": ["the products' complex", "an intermediate with the bond whole, after the oxidant has split"], "is_a_saddle": true, "energy_kJ_per_mol": -226.0, "changing_bonds_ang": ["In–As 3.48"]}, {"between": ["intermediate 3", "an intermediate with the bond whole, after the oxidant has split"], "is_a_saddle": true, "energy_kJ_per_mol": -212.5, "changing_bonds_ang": ["In–O 3.24"]}, {"between": ["an intermediate with the bond whole, after the oxidant has split", "an intermediate with the bond whole, after the oxidant has split"], "is_a_saddle": true, "energy_kJ_per_mol": -203.8, "changing_bonds_ang": ["O–H 1.10", "O–H 1.10", "O–H 1.36", "O–H 1.37"]}, {"between": ["intermediate 3", "an intermediate with the bond whole, after the oxidant has split"], "is_a_saddle": true, "energy_kJ_per_mol": -168.0, "changing_bonds_ang": ["In–O 3.21", "O–H 1.03", "O–H 1.42", "O–H 1.07", "O–H 1.55"]}, {"between": ["intermediate 4", "intermediate 1"], "is_a_saddle": true, "energy_kJ_per_mol": 57.0, "changing_bonds_ang": ["O–H 1.15", "In–O 2.54", "O–H 1.12", "O–H 1.29", "O–H 1.33"]}, {"between": ["the reactants' complex", "intermediate 3"], "is_a_saddle": true, "energy_kJ_per_mol": 103.8, "changing_bonds_ang": ["As–O 2.35", "O–O 1.76"]}]}, "starts_in_the_search": 9607, "series": ["In(OH)₂(H₂O) bound to an element of group V, in which what changes is the group that leaves", "M(OH)₂(H₂O)–AsH₂, in which what changes is the element M", "In(OH)₂(H₂O)–AsH₂ with each etchant"], "structures_ang": {"the separate cluster": ["O -0.539 2.284 -0.703", "In -0.107 0.570 0.389", "O -0.529 -0.839 -1.438", "O -1.982 0.349 1.265", "As 2.180 -0.184 1.342", "H 0.273 2.638 -1.095", "H -0.407 -1.780 -1.226", "H -1.444 -0.767 -1.762", "H -1.946 -0.334 1.951", "H 2.767 -0.292 -0.064", "H 1.734 -1.646 1.341"], "the reactants' complex": ["O 0.898 0.785 -0.876", "In -0.790 0.459 0.389", "O -0.986 -1.665 0.324", "O 0.667 0.052 2.172", "As -2.061 2.364 1.603", "O 1.893 -1.574 -1.150", "O 0.716 -2.334 -1.507", "O 2.461 -1.873 1.505", "O -3.421 -1.912 -0.754", "O -0.436 -0.792 -3.472", "O -2.074 0.359 -1.624", "O 1.595 2.566 2.669", "O 2.524 2.645 0.121", "H 0.597 1.075 -1.751", "H -0.787 -2.051 1.190", "H 1.087 0.913 2.427", "H 1.394 -0.593 1.972", "H -3.391 2.023 0.935", "H -2.355 1.476 2.810", "H 1.542 -0.611 -1.096", "H 0.062 -2.140 -0.744", "H 2.319 -1.843 0.526", "H 3.399 -1.665 1.632", "H 0.750 3.044 2.690", "H -4.105 -1.763 -0.085", "H -0.895 -1.350 -4.117", "H -0.002 -1.422 -2.844", "H -1.513 -0.024 -2.348", "H -2.739 -0.344 -1.434", "H -2.561 -1.941 -0.249", "H 1.938 2.700 1.747", "H 1.914 1.967 -0.294", "H 2.360 3.468 -0.365"], "saddle 1": ["O -1.341 -1.414 -0.808", "In 0.659 -0.329 -0.686", "O -0.287 1.529 -1.715", "O 1.107 -1.335 1.166", "As 1.911 -1.235 -2.794", "O -0.392 0.340 2.358", "O -0.670 0.912 1.061", "O 2.232 1.266 -0.050", "O -2.903 0.054 0.324", "O 0.751 3.232 1.154", "O -0.545 -3.685 0.539", "O -2.909 1.947 -1.481", "O 3.485 -0.360 1.768", "H -2.152 -0.804 -0.298", "H -0.110 1.474 -2.667", "H -1.606 -1.551 -1.731", "H 0.727 -2.233 1.123", "H 3.185 -1.500 -1.994", "H 1.396 -2.656 -2.571", "H -3.078 1.272 -0.759", "H 1.810 2.042 0.396", "H 2.656 -0.893 1.597", "H 2.808 0.828 0.626", "H -1.654 0.613 0.868", "H -3.527 -0.351 0.942", "H 0.049 2.541 1.134", "H 0.469 3.898 0.509", "H -0.937 -2.930 0.038", "H -1.191 -3.887 1.231", "H -1.273 1.699 -1.632", "H 0.217 -0.427 2.068", "H 4.206 -0.867 1.366", "H -3.096 2.809 -1.081"], "intermediate 1": ["O -0.220 1.844 0.851", "In -0.149 -0.409 1.408", "O 1.823 0.052 1.972", "O -2.240 2.147 -1.006", "As -2.347 -0.714 2.748", "O -1.252 -1.778 -1.028", "O -0.217 -0.799 -0.733", "O -0.239 1.120 -2.515", "O 2.067 -2.233 -0.906", "O 1.765 2.282 -0.962", "O 3.355 0.157 -0.141", "O 0.737 -2.698 1.472", "O -3.491 -0.271 -0.624", "H -1.014 2.031 0.295", "H 2.829 0.115 0.723", "H -2.648 2.987 -1.264", "H -1.604 1.908 -1.727", "H -1.866 0.201 3.871", "H -1.846 -1.974 3.447", "H -2.088 -1.250 -0.919", "H 2.151 -0.650 2.553", "H -0.267 0.766 -3.416", "H -0.240 0.326 -1.894", "H 1.223 -1.719 -0.999", "H 2.716 -1.529 -0.691", "H 0.549 2.059 0.256", "H 1.197 1.921 -1.678", "H 4.274 0.330 0.111", "H 2.406 1.561 -0.757", "H 0.044 -3.354 1.297", "H 1.318 -2.711 0.669", "H -3.143 0.643 -0.753", "H -3.584 -0.362 0.340"], "saddle 2": ["O -0.611 -0.451 2.229", "In 0.183 0.856 0.481", "O -1.769 1.615 0.454", "O -0.039 -1.115 -0.696", "As 2.174 2.449 1.614", "O 2.153 0.078 0.723", "O 2.341 -1.679 0.345", "O -3.167 0.005 -1.041", "O -2.299 -1.968 0.620", "O 0.485 1.709 -1.651", "O 3.049 0.746 -1.752", "O -1.469 0.572 -3.162", "O 1.487 -2.047 2.843", "H -1.299 -1.038 1.840", "H -1.753 2.496 0.049", "H 0.834 -1.525 -0.447", "H -0.747 -1.666 -0.292", "H 1.087 3.486 1.279", "H 1.524 2.126 2.960", "H 3.228 -1.660 -0.049", "H 1.914 -1.998 1.944", "H -2.694 0.683 -0.453", "H -4.090 0.293 -1.097", "H -2.812 -2.786 0.693", "H -2.807 -1.361 0.026", "H 1.389 1.409 -1.919", "H -0.171 1.297 -2.273", "H 3.710 1.451 -1.699", "H 2.838 0.514 -0.805", "H -1.903 1.194 -3.765", "H -2.152 0.355 -2.481", "H 1.262 -2.980 2.971", "H 0.122 -1.062 2.515"], "the products' complex": ["O -0.575 -0.582 2.090", "In 0.066 0.516 0.208", "O -1.681 1.627 0.426", "O 0.171 -1.278 -0.854", "As 2.258 2.485 1.941", "O 1.952 1.056 0.864", "O 2.388 -2.394 0.098", "O -3.157 0.001 -1.031", "O -2.628 -1.923 0.919", "O 0.446 1.649 -1.759", "O 3.134 1.023 -1.542", "O -1.523 0.525 -3.249", "O 1.527 -2.151 2.673", "H -1.345 -1.137 1.795", "H -1.578 2.475 -0.033", "H 1.569 -1.981 -0.313", "H -0.544 -1.861 -0.558", "H 1.322 3.501 1.262", "H 1.203 2.184 3.018", "H 3.100 -1.760 -0.077", "H 1.904 -2.292 1.764", "H -2.707 0.707 -0.471", "H -4.084 0.273 -1.113", "H -3.428 -2.110 1.433", "H -2.911 -1.291 0.215", "H 1.375 1.446 -2.013", "H -0.171 1.261 -2.435", "H 3.766 1.749 -1.652", "H 2.834 1.075 -0.591", "H -1.990 1.131 -3.845", "H -2.169 0.324 -2.529", "H 1.326 -3.037 3.007", "H 0.150 -1.214 2.354"], "saddle 3": ["O 2.994 1.515 -0.685", "In 1.215 0.452 -0.858", "O -0.130 1.787 0.058", "O 1.441 -0.993 0.824", "As 0.166 -1.006 -2.729", "O -1.685 -2.408 -3.017", "O -3.086 -3.446 -3.276", "O -1.047 -1.616 1.538", "O -2.702 -1.370 -0.684", "O 2.044 0.424 3.027", "O -0.725 0.956 2.561", "O -2.524 1.301 -0.991", "O 3.326 2.427 1.780", "H 3.735 1.018 -1.064", "H 0.192 2.700 0.006", "H 0.527 -1.345 1.042", "H 1.732 -0.525 1.656", "H 1.382 -1.787 -3.190", "H 0.168 -0.008 -3.872", "H 4.272 2.522 1.967", "H -3.388 -3.009 -4.089", "H -2.065 -2.044 -2.171", "H -1.095 -0.728 1.966", "H -2.706 -0.379 -0.796", "H -3.624 -1.618 -0.515", "H 2.572 0.028 3.736", "H 2.583 1.179 2.661", "H 0.168 0.790 2.925", "H -0.530 1.321 1.656", "H -1.640 1.548 -0.589", "H -3.184 1.791 -0.478", "H 3.271 2.086 0.837", "H -1.654 -1.562 0.764"], "intermediate 2": ["O -0.880 -2.698 -0.481", "In 0.187 -0.988 -0.002", "O -0.087 0.692 -1.197", "O 1.858 -1.668 -1.520", "As 1.961 -0.590 1.909", "O 2.023 1.098 2.291", "O -3.730 -0.032 0.081", "O 3.521 0.424 -1.566", "O -2.427 1.867 -1.400", "O -1.476 -0.440 1.469", "O 2.116 2.227 -0.095", "O -3.372 -2.367 -1.331", "O -0.513 1.841 2.561", "H -0.376 -3.225 -1.119", "H 0.590 1.342 -0.925", "H 2.534 -0.930 -1.551", "H 2.337 -2.453 -1.211", "H 1.716 -1.326 3.206", "H 3.370 -1.019 1.574", "H -1.519 1.431 -1.345", "H -3.701 -0.862 -0.455", "H 4.364 0.255 -1.118", "H 3.071 1.120 -1.021", "H -3.364 0.668 -0.515", "H -2.634 1.911 -2.345", "H -2.346 -0.274 1.002", "H -1.213 0.422 1.893", "H 2.399 3.152 -0.046", "H 2.108 1.877 0.851", "H -3.890 -3.112 -0.991", "H -2.433 -2.532 -1.018", "H 0.463 1.612 2.471", "H -0.658 2.574 1.944"], "saddle 4": ["O -0.051 -0.711 -2.602", "In -1.013 -0.090 -0.765", "O -1.181 -2.234 0.018", "O -2.975 -0.032 -1.481", "As 1.514 -0.038 0.343", "O 1.608 0.925 1.835", "O -0.289 0.166 3.134", "O 0.429 3.226 1.047", "O -0.656 2.151 -1.181", "O 0.684 -3.140 -1.771", "O -1.914 0.563 1.211", "O 1.105 1.614 -3.201", "O -0.494 -2.409 2.604", "H -0.724 -0.861 -3.284", "H -0.506 -2.735 -0.507", "H -2.976 -0.264 -2.421", "H 0.031 2.158 -1.897", "H 2.621 0.587 -0.474", "H 2.184 -1.341 0.728", "H 0.382 -2.811 2.709", "H 0.720 0.585 2.525", "H 1.094 3.913 0.887", "H -2.173 1.497 1.185", "H -0.238 2.592 -0.390", "H 1.584 -3.092 -1.415", "H -0.411 0.612 3.984", "H 0.511 -2.237 -2.170", "H -1.299 0.457 2.032", "H 2.025 1.596 -2.897", "H -0.905 -2.315 0.976", "H 0.761 0.685 -3.051", "H -0.386 -1.457 2.903", "H 0.937 2.439 1.388"], "intermediate 3": ["O 1.374 -0.540 -2.344", "In 0.121 0.039 -0.716", "O -1.776 -0.172 -2.015", "O -0.245 -1.909 0.107", "As 2.259 0.279 1.178", "O 1.675 0.156 2.898", "O 0.768 3.767 0.790", "O -0.287 2.175 2.732", "O -1.432 0.660 0.873", "O -0.189 -1.787 2.748", "O 0.171 2.104 -1.154", "O -2.693 -2.415 -0.770", "O -0.375 -0.573 -4.313", "H 1.764 -1.409 -2.166", "H -2.247 -0.989 -1.712", "H 0.419 -2.529 -0.233", "H -1.042 1.233 1.601", "H 3.067 1.541 1.360", "H 3.405 -0.717 1.209", "H 0.375 -0.626 -3.640", "H 1.003 -0.582 2.922", "H 0.441 1.551 2.949", "H 0.792 2.246 -1.883", "H -1.792 -0.121 1.323", "H -0.206 -1.893 1.748", "H 0.542 3.155 0.019", "H 0.092 -2.646 3.095", "H 0.263 4.578 0.630", "H -1.452 -0.362 -2.934", "H -1.761 -2.359 -0.402", "H -2.713 -3.224 -1.302", "H -0.436 -1.457 -4.704", "H 0.120 2.826 2.105"], "saddle 5": ["O -1.123 -2.315 -1.203", "In 0.135 -1.092 -0.037", "O -0.410 0.814 -0.736", "O 1.196 -2.396 1.216", "As 1.778 0.770 1.969", "O 2.321 -0.680 2.945", "O -3.607 0.086 0.818", "O 3.531 0.875 -1.221", "O -2.043 2.354 0.708", "O 1.848 -1.143 -1.570", "O 1.499 2.643 -1.045", "O -3.358 -0.995 -1.687", "O -1.362 -0.989 1.669", "H -0.673 -2.567 -2.024", "H 0.759 1.973 -0.963", "H -0.902 0.696 -1.564", "H 1.894 -2.823 0.697", "H 3.129 1.467 1.855", "H 1.299 1.625 3.135", "H -1.396 1.815 0.169", "H -3.603 -0.268 -0.107", "H 3.919 0.832 -0.333", "H 2.847 1.596 -1.161", "H -3.212 0.988 0.750", "H -2.283 3.103 0.143", "H 2.342 -1.978 -1.539", "H 2.528 -0.416 -1.425", "H 1.318 3.130 -1.863", "H 1.970 -1.442 2.403", "H -4.043 -1.640 -1.916", "H -2.518 -1.533 -1.545", "H -2.264 -0.634 1.388", "H -1.519 -1.856 2.076"], "intermediate 4": ["O -0.510 -1.438 0.677", "In 0.799 -0.565 -0.731", "O 0.438 1.530 -0.837", "O -0.810 -1.007 -2.315", "As 2.998 -1.685 -1.520", "O 2.236 1.843 1.010", "O 1.902 0.492 1.393", "O 0.168 0.996 3.290", "O 4.141 -1.099 1.909", "O -2.785 0.828 -2.465", "O -1.896 -3.082 -0.896", "O -2.023 2.203 -0.241", "O -2.048 0.392 1.881", "H 0.002 -1.834 1.399", "H 0.658 1.855 -1.724", "H -1.505 -0.296 -2.395", "H -1.299 -1.804 -1.987", "H 2.479 -1.857 -2.946", "H 3.628 -0.331 -1.836", "H 1.588 1.957 0.243", "H 1.245 0.628 2.151", "H -0.708 0.806 2.850", "H 0.213 0.395 4.049", "H 3.369 -0.515 1.743", "H 4.183 -1.660 1.119", "H -2.608 1.426 -1.696", "H -2.740 1.397 -3.247", "H -2.844 -2.996 -0.713", "H -1.439 -2.551 -0.182", "H -2.109 3.163 -0.142", "H -1.053 2.025 -0.452", "H -2.137 1.103 1.208", "H -1.533 -0.320 1.407"]}, "run_times": ["search by a learned potential (OrbMol-v2) plus a model of solvation, 2 runs (33 atoms): 547 to 660 s each on 32 vCPUs (AMD EPYC).", "convergence of saddles, with the descents to their ends, by B3LYP-D4 in C-PCM water, in PySCF, 25 runs (33 atoms): 118 to 3,618 s each on 16 vCPUs (AMD EPYC, Intel Xeon).", "relaxation of the lowest candidates by B3LYP-D4 in C-PCM water, in PySCF, 14 runs (33 atoms): 65 to 833 s each on 16 vCPUs (AMD EPYC, Intel Xeon).", "vibrations by B3LYP-D4 in C-PCM water, in PySCF, 15 runs (33 atoms): 960 to 1,820 s each on 32 vCPUs (AMD EPYC, Intel Xeon).", "def2-TZVPD single points in PySCF, in four functionals in SMD water, and in ωB97M-V also in C-PCM and a vacuum, 24 runs (33 atoms): 989 to 1,556 s each on 8 vCPUs (AMD EPYC, Intel Xeon).", "search by a learned potential (OrbMol-v2) plus a model of solvation, 8 runs (11 to 33 atoms): 40 to 3,257 s each on 16 vCPUs (AMD EPYC, Intel Xeon).", "relaxation of the lowest candidates by B3LYP-D4 in C-PCM water, in PySCF, 5 runs (3 to 12 atoms): 17 to 313 s each on 4 vCPUs (AMD EPYC, Intel Xeon).", "vibrations by B3LYP-D4 in C-PCM water, in PySCF, 3 runs (3 to 11 atoms): 7 to 252 s each on 4 vCPUs (AMD EPYC).", "relaxation of the lowest candidates by B3LYP-D4 in C-PCM water, in PySCF (22 atoms): 221 s on 8 vCPUs (AMD EPYC).", "vibrations by B3LYP-D4 in C-PCM water, in PySCF, 3 runs (12 to 22 atoms): 110 to 332 s each on 16 vCPUs (AMD EPYC, Intel Xeon).", "search by a learned potential (OrbMol-v2) plus a model of solvation, 2 runs (3 to 4 atoms): 10 to 60 s each on 4 vCPUs (AMD EPYC).", "def2-TZVPD single points in PySCF, in four functionals in SMD water, and in ωB97M-V also in C-PCM and a vacuum, 6 runs (3 to 22 atoms): 18 to 386 s each on 4 vCPUs (AMD EPYC, Intel Xeon)."]}